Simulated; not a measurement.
{"formula": "Bi4O4Se3", "space_group": "Amm2", "property": "point defect", "of": {"defect": "Bi vacancy", "site_is_one_of": [["Bi", "2a", 0, 0, 0], ["Bi", "2b", 0.5, 0, 0.0165], ["Bi", "4c", 0.2324, 0, 0.6879]]}, "method": {"name": "r²SCAN supercell at one k-point, searched from several starting structures in PBEsol, corrected for its size, and set against HSE06's band edges", "program": "VASP 6.6.1, with our DFT code for the band edges and the permittivity, and pydefect 0.10.1 for the correction", "known_error": "This sort of defect wasn't checked systematically, but donors' levels deeper than 0.1 eV were 0.4 eV from measured ones on average, and anion vacancies' 0.6 eV; formation energies were 0.5 eV off for Schottky and Frenkel pairs, nearly all in halides, and a like calculation of neutral oxygen vacancies was 0.8 eV off."}, "notes": ["Charges from +3 to −3 were calculated, in a supercell of 55 atoms whose images lie 10.9 Å apart. There, at one mean-value k-point, away from Γ, VASP relaxed 22 defect structures with PBEsol, and then, with r²SCAN, the best at each charge that the defect held. A relaxation stops, often at its first step in the second functional, once it is predicted to gain under 4 meV more in the first or 8 meV in the second, and that gain is counted. One that runs out of steps may have up to 50 meV left. The size correction (after Kumagai and Oba) uses a static permittivity taken as 41 to over 200 by axis. In our DFT code's perturbation theory with r²SCAN a polar vibration is imaginary, at 24i cm⁻¹, so the crystal has no static permittivity of its own, and that vibration is taken as real and very soft.", "The band edges are HSE06's, by our DFT code, 1.2 eV apart. Aligned by the mean electrostatic potential, HSE06's valence-band top lies 0.26 eV below r²SCAN's, and its conduction-band bottom 0.09 eV above r²SCAN's, whose gap is 0.89 eV with the supercell's settings. These values leave out spin–orbit coupling, which narrows the ground state's gap by 0.53 eV. Unless it is said below, a deep level stays put while those edges move, so its depth changes by that edge's shift.", "The remaining notes are on the crystal's structure and ground state.", "The ground state's two gaps alone don't show whether spin–orbit coupling has inverted the bands.", "Without spin–orbit coupling, the gap in r²SCAN of a compound of Pb, Bi or Po can be far wider than the real one, as it is in PbTe and Bi₂Te₃.", "With spin–orbit coupling a gap in r²SCAN is usually too narrow, unless the bands are inverted, so it needn't be nearer the real one than the gap without."], "caution": "Some of these results are doubtful; see the notes after them.", "values": {"stable_charges": null, "transition_levels": null, "formation_energy_with_fermi_level_at_valence_band_top_eV": null, "formation_energy_with_fermi_level_in_mid_gap_eV": null}, "structure": {"cell": {"a": 8.379, "b": 3.923, "c": 13.282}, "sites": [["Bi", "2a", 0, 0, 0], ["Bi", "2b", 0.5, 0, 0.0165], ["Bi", "4c", 0.2324, 0, 0.6879], ["O", "2a", 0, 0, 0.5824], ["O", "2b", 0.5, 0, 0.612], ["O", "4c", 0.2402, 0, 0.0848], ["Se", "2a", 0, 0, 0.2969], ["Se", "4c", 0.3542, 0, 0.3516]], "relaxed_in": "r²SCAN", "starting_structure": "a calculated one, made by putting other elements into a structure from the Materials Project or the Crystallography Open Database and relaxing it with the learned potential PET-OMat"}, "ground_state": {"method": "r²SCAN", "program": "our DFT code", "energy_above_hull_meV_per_atom": 49, "magnetic_order": "none"}, "notes_on_the_results": {"notes": ["By its imaginary polar vibration the perfect crystal would distort at 0 K, and these numbers are for the undistorted form.", "The defect's levels aren't settled, since at a charge of +3 and +1 the whole cell rearranged. Started from the same rearrangement, the perfect supercell gains nothing that matters in PBEsol, so the rearrangement is the defect's own, and reaches too far for this cell.", "The study goes on without counting those runs of the defect, so none of the numbers below is settled. That leaves no calculated state at a charge of +3, though one there may be stable. It may lie far lower, so any formation energy below may be far too high, and any charge beyond those that were calculated is a guess. As the Fermi level rises through the gap, the defect's charge goes from +1 to −1, then −3. (+1/−1) lies 0.03 eV above the valence-band top and 1.20 eV below the conduction-band bottom. It takes more than one electron at once, but there the charge 0 lies 0.03 eV higher by a hydrogen-like estimate, so near that a negative U isn't shown. (−1/−3) isn't settled: at a charge of −2, its hole might trap itself in so polar a crystal, and no distortion that would trap it was calculated. Whatever that state's energy, the charges −1 and −3 cross 0.16 eV above the valence-band top and 1.07 eV below the conduction-band bottom. The charge of −1 may not be stable at all, since the state at a charge of −2 may lie lower.", "At a charge of +1, its 4 nearest O (at first 2.35 Å away) move by 0.1 to 0.4 Å outwards. At a charge of −1, its 4 nearest O (at first 2.35 Å away) move by 0.1 to 0.4 Å outwards, and two Se have formed a bond of 2.65 Å. At a charge of −3, its 4 nearest O (at first 2.35 Å away) move by 0.1 to 0.4 Å outwards.", "Formation energy, not settled: −0.39 eV with the Fermi level in mid-gap (1.07 eV at the valence-band top and −2.24 eV at the conduction-band bottom), under the conditions of growth that favour the defect most, with a chemical potential, counted from the element at 0 K, of −1.16 eV for Bi, in equilibrium with elemental Se, solid Bi₂O₂Se from the Materials Project and solid Bi₂O₂(SeO₃) from the Materials Project. Under the conditions that favour it least, it costs 0.09 eV more. Where the energy is below zero, the defect would form until it had moved the Fermi level. These energies put the crystal 49 meV per atom above its competing phases of other formulas, so it is taken as level with them, which narrows the chemical potentials' range or fixes them.", "At a charge of +3 and +1 at least one starting structure didn't settle, or rearranged the whole cell, and is left out. It didn't settle on every site, so a lower one may have been missed. (+1/−1) lies inside r²SCAN's own valence band, and is in the gap only if it really stays put while that edge moves to HSE06's.", "These further numbers aren't settled. A state at a charge of −2 isn't counted, since a carrier might trap itself more deeply. States at a charge of +3 and +1 aren't counted, since the whole cell rearranged. If they are counted, then by r²SCAN's own states, at +3, +1, 0, −1, −2 and −3, (−2/−3) lies 0.21 eV inside the valence band, (+1/−1) lies 0.16 eV above the valence-band top and the uncounted state at a charge of +3 misses being stable by 2.61 eV. A carrier in a wide orbital is counted from its band edge there, and moves with it from r²SCAN to HSE06. The energy of so spread a hole depends on the cell. At its one k-point, the perfect crystal's highest filled level lies 0.36 eV below the valence-band top."]}, "run_times": {"this_property": ["Our DFT code, r²SCAN single point, 2 runs (11 atoms): 12 s (48 k-points) and 26 s (240 k-points) on 4 vCPUs (AMD EPYC).", "Our DFT code, HSE06 single point with band energies (11 atoms, 80 k-points, bands at 5 k-points): 2.4 min on 16 vCPUs (AMD EPYC).", "Our DFT code, r²SCAN single point with band energies (11 atoms, 96 k-points, bands at 4 k-points): 18 s on 4 vCPUs (AMD EPYC).", "Our DFT code, r²SCAN DFPT Γ-point phonons, permittivity and Born charges with their ground state (11 atoms, 120 k-points, further k-points of its own for the field's response): 79 s on 16 vCPUs (AMD EPYC).", "Our DFT code, r²SCAN DFPT Γ-point phonons with their ground state (11 atoms, 432 k-points): 2.1 min on 16 vCPUs (AMD EPYC).", "pydefect, finite-size charge corrections, 27 runs: 2 to 3 s each on 4 vCPUs (AMD EPYC), summing to 66 s.", "Its runs, timed or not, include those on the perfect crystal, and any on an element, but not those behind its hull of competing phases."]}}